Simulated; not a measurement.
{"formula": "Zr2Rh3Pt3", "space_group": "Pmmm", "property": "plasma frequency and Fermi velocity", "method": {"name": "r²SCAN", "program": "The DFT code and BoltzTraP2 26.3.1", "known_error": "In our tests on 28 metals, its plasma frequencies missed the measured ones by 13% in the median and were mostly too high, most of all in the magnets Fe and FeSn, at 1.7 and 2.6 times the measured."}, "notes": ["BoltzTraP2 interpolated the bands from 715 irreducible k-points. The sums over the Fermi surface are at 300 K, without spin–orbit coupling. The plasma frequency is Drude's, unscreened. All electrons are taken to have one mean free path λ, which isn't calculated. Correlations that make electrons heavier are left out."], "structure": {"cell": {"a": 3.971, "b": 4.02, "c": 7.844}, "sites": [["Zr", "2q", 0, 0, 0.245], ["Rh", "1b", 0.5, 0, 0], ["Rh", "1d", 0.5, 0, 0.5], ["Rh", "1e", 0, 0.5, 0], ["Pt", "1g", 0, 0.5, 0.5], ["Pt", "2t", 0.5, 0.5, 0.2484]], "relaxed_in": "r²SCAN", "starting_structure": "a calculated one from the Alexandria database"}, "values": {"plasma_frequency_eV": 4.92, "rms_fermi_velocity_1e5_m_per_s": 4.43, "resistivity_times_mean_free_path_1e-16_ohm_m2": 10.0, "lowest_plasma_frequency_eV": 4.47, "highest_plasma_frequency_eV": 5.21, "resistivity_times_mean_free_path_along_best_axis_1e-16_ohm_m2": 8.8, "resistivity_times_mean_free_path_along_worst_axis_1e-16_ohm_m2": 12.2}, "ground_state": {"method": "r²SCAN", "program": "dft", "energy_above_hull_meV_per_atom": 0, "magnetic_order": "none"}, "notes_on_the_results": {"notes": ["The plasma frequency is 5.21 eV along b, 5.04 along a and 4.47 along c, with a root mean square of 4.92. On their own k-mesh, these sums have 0.74 states per eV and atom at the Fermi level.", "The resistivity times λ is 8.80 × 10⁻¹⁶ Ω m² along b, 9.61 along a and 12.2 along c, with a harmonic mean of 10.0."]}, "run_times": {"this_property": ["r²SCAN single point with band energies (8 atoms, 392 k-points, bands at 117 k-points): 21 s on 4 vCPUs (AMD EPYC).", "r²SCAN single point with band energies, 4 runs (8 atoms, 392 k-points): from 8 s (bands at 276 k-points) to 16 s (bands at 320 k-points) on 16 vCPUs (AMD EPYC), summing to 49 s.", "BoltzTraP2, band interpolation and Boltzmann transport, 3 runs (8 atoms, 7 bands): from 6 s (117 irreducible k-points) to 10 s (715 irreducible k-points) on 4 vCPUs (AMD EPYC), summing to 24 s.", "Together these used 16 vCPU-minutes."]}}